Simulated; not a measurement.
{"formula": "LaY3Sc4O12", "space_group": "Pm", "property": "electric field gradients and quadrupole couplings", "method": {"name": "r²SCAN", "program": "dft", "known_error": "In our tests on 74 crystals, 83 quadrupole couplings of various elements lay typically 10% from the measured ones, and within 25% four times in five, though small ones can be far off."}, "notes": ["The gradients are for atoms at rest. Vzz is the tensor's principal value of largest size. A coupling is the size of eQVzz/h, for the isotope's tabulated quadrupole moment Q (Stone, IAEA, INDC(NDS)-0833, 2021). A site's number counts its element's sites in the structure's order.", "The remaining notes are on the crystal's structure and ground state.", "The gap in r²SCAN is typically 20 to 30% too narrow, by our tests."], "caution": "Some of these results are doubtful; see the notes after them.", "structure": {"cell": {"a": 5.485, "b": 7.959, "c": 5.741, "beta": 90.03}, "sites": [["La", "1a", -0.0026, 0, -0.0031], ["Y", "1a", 0.4645, 0, 0.5071], ["Y", "1b", 0.5029, 0.5, 0.3874], ["Y", "1b", 0.9655, 0.5, 0.8802], ["Sc", "2c", 0.4833, 0.255, 0.9462], ["Sc", "2c", 0.9872, 0.2538, 0.4437], ["O", "1a", 0.5825, 0, 0.8931], ["O", "1a", 0.8588, 0, 0.4116], ["O", "1b", 0.115, 0.5, 0.5], ["O", "1b", 0.3539, 0.5, 0.0059], ["O", "2c", 0.1847, 0.1944, 0.7431], ["O", "2c", 0.3008, 0.1888, 0.2579], ["O", "2c", 0.6844, 0.3206, 0.645], ["O", "2c", 0.7941, 0.3178, 0.139]], "relaxed_in": "r²SCAN", "starting_structure": "a calculated one from the Materials Project"}, "values": {"sites": {"La": {"Vzz_1e21_V_per_m2": -13.8, "asymmetry": 0.31, "isotope": "139La", "quadrupole_coupling_size_MHz": 68.7, "highest_NQR_line_MHz": 14.6}, "Y1": {"Vzz_1e21_V_per_m2": -9.52, "asymmetry": 0.47}, "Y2": {"Vzz_1e21_V_per_m2": -9.38, "asymmetry": 0.63}, "Y3": {"Vzz_1e21_V_per_m2": -7.98, "asymmetry": 0.92}, "Sc1": {"Vzz_1e21_V_per_m2": -1.67, "asymmetry": 0.45, "Vzz_axis": "at 19° to its shortest bond (to O)", "isotope": "45Sc", "quadrupole_coupling_size_MHz": 8.89, "highest_NQR_line_MHz": 1.87}, "Sc2": {"Vzz_1e21_V_per_m2": 1.33, "asymmetry": 0.62, "Vzz_axis": "at 72° to its shortest bond (to O)", "isotope": "45Sc", "quadrupole_coupling_size_MHz": 7.1, "highest_NQR_line_MHz": 1.46}, "O1": {"Vzz_1e21_V_per_m2": -0.89, "asymmetry": 0.1, "isotope": "17O", "quadrupole_coupling_size_MHz": 0.554, "highest_NQR_line_MHz": 0.166}, "O2": {"Vzz_1e21_V_per_m2": -0.36, "asymmetry": 0.73, "isotope": "17O", "quadrupole_coupling_size_MHz": 0.223, "highest_NQR_line_MHz": 0.062}, "O3": {"Vzz_1e21_V_per_m2": 0.89, "asymmetry": 0.6, "isotope": "17O", "quadrupole_coupling_size_MHz": 0.551, "highest_NQR_line_MHz": 0.156}, "O4": {"Vzz_1e21_V_per_m2": 0.97, "asymmetry": 0.59, "isotope": "17O", "quadrupole_coupling_size_MHz": 0.603, "highest_NQR_line_MHz": 0.171}, "O5": {"Vzz_1e21_V_per_m2": 2.84, "asymmetry": 0.42, "isotope": "17O", "quadrupole_coupling_size_MHz": 1.76, "highest_NQR_line_MHz": 0.511}, "O6": {"Vzz_1e21_V_per_m2": 2.01, "asymmetry": 0.49, "isotope": "17O", "quadrupole_coupling_size_MHz": 1.24, "highest_NQR_line_MHz": 0.358}, "O7": {"Vzz_1e21_V_per_m2": 1.65, "asymmetry": 0.48, "isotope": "17O", "quadrupole_coupling_size_MHz": 1.02, "highest_NQR_line_MHz": 0.294}, "O8": {"Vzz_1e21_V_per_m2": 2.14, "asymmetry": 0.34, "isotope": "17O", "quadrupole_coupling_size_MHz": 1.33, "highest_NQR_line_MHz": 0.39}}}, "ground_state": {"method": "r²SCAN", "program": "dft", "energy_above_hull_meV_per_atom": 20, "magnetic_order": "none"}, "notes_on_the_results": {"notes": ["Where the asymmetry is near 1, Vzz's sign and axis say little."]}, "run_times": {"this_property": ["r²SCAN single point with electric field gradients (20 atoms, 150 k-points): 14 s on 16 vCPUs (AMD EPYC)."]}}